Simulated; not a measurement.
{"material": "amorphous SiO₂/largely crystalline HfO₂ with an oxide layer of Li, at 10.9×10¹⁴ cations/cm²", "family": "thinner and thicker dipole layers between amorphous silica and largely crystalline hafnia", "design": {"dopant": "Li", "codopant": null, "share": 50, "cations": 12}, "added_cations_1e14_per_cm2": {"Li": 10.88}, "method": "Learned potentials made this structure. NEP89 quenched the two films, and PET-MAD relaxed them, and then, with every mass set to 25 u, melted the middle of the stack at 5000 K, held it at 3200 K for 4.5 ps, cooled it to 1400 K in 9 ps and then to 100 K, and relaxed it. r²SCAN at 500 eV (PAW, Γ point, dipole correction) then relaxed it for up to 12 steps, towards 0.12 eV/Å. Atoms tagged 0 stayed where the potentials put them, and those tagged 2 moved as one body. The undoped stacks' and crystalline oxides' values were calculated beforehand in the DFT code, with the same PAW files. A threshold shift is the vacuum step of a blank, which is the same stack with a layer of HfO₂, less this stack's. The blank's layer has as many cations as this one. What HSE06 adds to the blank is taken from a blank with eight. No cell was tested for whether bonds still join the silica to the hafnia.", "check_against_measurements": "At this dose the method failed its check. With La, Al and Y, mean shifts from the blank were 0.37 V off, where predicting no shift gives 0.29, though the three came out in the measured order. From the stack with no layer, which wasn't the check's zero, they were 0.20 V off. The measured values were interpolated or scaled from other doses, and the other elements and quantities are unchecked at this one. No measured shift was compared for Li.", "limits": "There is no silicon channel, gate metal or fixed charge, and the layer was put at the interface by hand. The potentials have no explicit long-range electrostatics. PET-MAD's energies favour large dipoles more than r²SCAN's do, so it probably exaggerates differences between layers. The slab's free faces can set its gap. The melt's height is fixed by an assumed volume for each oxide, which the added thickness mostly repeats.", "note": "This is one small glass. Its step scatters from glass to glass by 0.6 to 1.2 V, depending on the layer, so only the mean of many is a prediction. A state's shares are as the DFT code divides it among the atoms, and another division would give other shares.", "zero_of_the_shifts": "The blank only adds HfO₂ to HfO₂, which should shift nothing, yet its vacuum step lies 0.41 ± 0.05 V from that of the stack with no layer, for an unknown cause. So the zero of these shifts is unsure by about that much, and those from the blank were mostly more negative than the measured ones.", "threshold_shift_of_all_cells_V": {"mean": -1.073, "standard_error": 0.085, "cells": 125, "mean_from_the_stack_with_no_layer": -0.671}, "r2SCAN": {"vacuum_step_hafnia_less_silica_eV": -1.329, "slab_gap_eV": 4.233, "highest_filled_state_shares": {"Si": 0.06, "O": 0.92, "Hf": 0.0, "Li": 0.02}, "lowest_empty_state_shares": {"Si": 0.0, "O": 0.4, "Hf": 0.6, "Li": 0.0}, "threshold_shift_V": -0.275, "largest_force_left_eV_per_angstrom": 0.12, "dopants": {"Li": {"effective_coordination_number": 3.1, "oxygen_bond_angstrom": 1.962, "share_of_its_oxygens_on_Si": 0.67, "share_of_its_oxygens_on_Hf": 0.58}}, "Si_O_Si_bridges": 41, "oxygens_on_one_Si": 14, "O_O_bonds": 0}, "structure_from_the_learned_potentials": {"cell_angstrom": [10.5, 10.5, 28.0], "elements": "Si Si Si O Si O Si O O O O Si Si Si Si O O Si O Si Si O O Si O Si O O Si O O Si O Si O Si Si O Si Si Si O O O O O O O O Si O O O O Si O O O O O O O O O O O O O O O O O O Hf Hf O O O O O O O O O Hf O O O O O O O O Hf O O O Hf O Hf O O Hf O Hf Hf Hf O O O Hf O O Hf Hf O O Hf O O Hf Hf O O O Hf Hf O O Hf Hf O Hf O O O O Hf Hf O O Hf O O Li Li O Li Li Li O Li O Li O O Li Li O Li Li Li", "tags": "101111000111011101011101101001101000010001110000010101001001000001010111211112112111222122212111221211221122222222112222112121111211212112121221111111111111111111", "positions_angstrom": [[4.568, 6.289, 10.749], [4.583, 10.281, 6.336], [3.6, 4.061, 15.425], [9.439, 0.014, 13.489], [0.456, 7.895, 12.212], [8.535, 3.668, 10.257], [7.96, 3.932, 8.722], [3.571, 0.845, 5.578], [2.392, 4.998, 7.84], [2.41, 1.62, 12.53], [4.68, 5.216, 15.122], [6.171, 10.348, 13.89], [2.43, 1.911, 6.095], [3.955, 1.825, 13.113], [4.399, 3.26, 10.539], [4.6, 0.509, 13.79], [4.439, 0.126, 7.939], [1.981, 1.998, 10.997], [9.932, 1.533, 7.594], [9.588, 3.104, 11.37], [8.697, 1.429, 13.839], [4.659, 6.843, 12.232], [4.771, 2.489, 9.117], [0.32, 9.95, 14.169], [5.017, 4.702, 10.716], [3.667, 1.329, 8.74], [3.13, 6.396, 9.968], [2.744, 3.464, 5.667], [8.448, 7.494, 6.893], [6.189, 9.295, 15.123], [3.698, 2.905, 14.267], [3.612, 7.319, 6.623], [0.38, 2.062, 10.866], [7.721, 10.218, 6.154], [0.664, 5.128, 5.974], [2.115, 6.365, 8.672], [6.062, 6.389, 8.362], [8.664, 2.239, 12.414], [2.249, 4.91, 6.215], [8.604, 1.15, 8.448], [9.87, 1.815, 5.99], [2.737, 3.417, 10.647], [0.004, 8.37, 10.669], [8.642, 6.484, 10.384], [9.361, 3.34, 5.653], [0.924, 1.578, 5.526], [7.606, 2.42, 8.263], [9.434, 7.773, 8.171], [8.337, 8.736, 5.852], [9.808, 7.196, 9.642], [4.711, 6.505, 7.501], [4.828, 2.342, 11.831], [7.852, 10.403, 7.767], [7.155, 1.134, 14.264], [9.651, 4.77, 6.397], [9.295, 4.494, 7.969], [0.667, 6.256, 9.375], [6.132, 10.405, 5.809], [3.072, 6.178, 5.567], [10.388, 4.276, 12.102], [4.128, 8.732, 6.037], [7.008, 7.414, 7.587], [8.808, 6.131, 6.062], [6.715, 4.896, 8.351], [2.352, 7.602, 7.633], [9.652, 7.407, 13.025], [8.712, 0.802, 5.411], [1.51, 6.695, 12.328], [2.51, 1.845, 7.722], [8.809, 0.715, 9.961], [6.586, 9.738, 12.484], [2.77, 0.907, 10.054], [8.598, 1.759, 22.516], [3.035, 6.963, 18.429], [8.326, 0.148, 18.534], [4.326, 3.473, 16.815], [1.619, 7.091, 16.875], [8.568, 3.51, 20.561], [9.88, 5.459, 15.074], [7.254, 3.981, 16.626], [0.914, 8.745, 22.589], [7.141, 5.321, 18.726], [4.443, 7.082, 16.978], [1.624, 10.378, 17.061], [4.723, 5.247, 21.045], [8.602, 8.751, 22.525], [8.566, 10.498, 20.569], [1.946, 5.116, 18.414], [5.843, 3.5, 20.749], [3.353, 1.752, 22.528], [8.571, 7.009, 20.56], [7.356, 6.494, 13.701], [0.598, 7.003, 20.76], [3.167, 3.47, 18.519], [9.972, 3.505, 17.061], [9.702, 5.364, 18.795], [3.354, 8.742, 22.516], [7.312, 7.0, 22.142], [4.303, 1.716, 18.967], [9.978, 5.255, 21.047], [9.582, 2.228, 14.918], [9.502, 10.47, 16.928], [7.307, 3.505, 22.142], [3.319, 6.981, 20.568], [8.248, 7.021, 18.455], [3.146, 10.44, 18.464], [9.978, 8.75, 21.058], [3.313, 0.004, 20.571], [3.314, 3.491, 20.562], [3.352, 5.238, 22.522], [9.979, 1.753, 21.054], [0.912, 1.753, 22.584], [0.909, 5.253, 22.58], [7.31, 0.002, 22.15], [5.598, 8.716, 16.993], [10.448, 8.743, 15.195], [0.591, 3.503, 20.763], [2.063, 10.498, 22.159], [6.163, 8.748, 22.573], [0.592, 0.0, 20.776], [8.325, 3.572, 18.344], [5.796, 5.305, 17.077], [6.157, 5.251, 22.571], [1.164, 0.681, 14.807], [8.599, 5.259, 22.512], [0.448, 5.374, 16.965], [8.791, 7.096, 14.867], [7.016, 6.944, 16.634], [7.232, 1.763, 18.251], [2.062, 6.994, 22.152], [0.449, 8.736, 17.334], [4.475, 8.793, 18.901], [4.722, 1.752, 21.051], [9.568, 7.101, 16.94], [6.16, 1.758, 22.574], [9.772, 1.688, 18.867], [9.67, 8.738, 18.95], [4.73, 8.746, 21.049], [0.242, 1.563, 16.852], [5.838, 0.002, 20.765], [1.88, 2.121, 17.917], [2.062, 3.499, 22.15], [5.844, 6.997, 20.751], [4.495, 5.23, 18.831], [2.955, 0.206, 15.569], [6.512, 7.863, 12.398], [7.162, 8.959, 18.256], [0.385, 5.47, 13.456], [8.795, 3.868, 15.463], [5.629, 5.892, 13.699], [5.721, 6.966, 9.834], [3.089, 7.268, 13.046], [1.952, 8.679, 18.799], [5.497, 1.773, 17.443], [4.384, 10.387, 16.865], [1.105, 9.263, 12.881], [7.516, 0.268, 11.221], [10.259, 10.341, 10.569], [2.018, 4.342, 15.664], [8.522, 6.03, 12.126], [1.01, 2.43, 14.036], [1.261, 5.261, 11.093]]}, "structure_after_r2SCAN": {"cell_angstrom": [10.5, 10.5, 28.0], "elements": "Si Si Si O Si O Si O O O O Si Si Si Si O O Si O Si Si O O Si O Si O O Si O O Si O Si O Si Si O Si Si Si O O O O O O O O Si O O O O Si O O O O O O O O O O O O O O O O O O Hf Hf O O O O O O O O O Hf O O O O O O O O Hf O O O Hf O Hf O O Hf O Hf Hf Hf O O O Hf O O Hf Hf O O Hf O O Hf Hf O O O Hf Hf O O Hf Hf O Hf O O O O Hf Hf O O Hf O O Li Li O Li Li Li O Li O Li O O Li Li O Li Li Li", "tags": "101111000111011101011101101001101000010001110000010101001001000001010111211112112111222122212111221211221122222222112222112121111211212112121221111111111111111111", "positions_angstrom": [[4.524, 6.357, 10.72], [4.583, 10.281, 6.336], [3.124, 4.459, 15.166], [9.062, 0.182, 13.468], [0.364, 8.044, 12.193], [8.551, 3.757, 10.24], [7.96, 3.932, 8.722], [3.571, 0.845, 5.578], [2.392, 4.998, 7.84], [2.202, 1.77, 12.423], [4.13, 5.64, 14.752], [5.845, 10.638, 13.819], [2.43, 1.911, 6.095], [3.686, 2.057, 13.064], [4.32, 3.331, 10.478], [4.284, 0.773, 13.823], [4.439, 0.126, 7.939], [1.879, 2.079, 10.859], [9.932, 1.533, 7.594], [9.582, 3.166, 11.336], [8.388, 1.64, 13.744], [4.534, 6.916, 12.196], [4.771, 2.489, 9.117], [0.03, 10.218, 14.024], [4.954, 4.766, 10.657], [3.667, 1.329, 8.74], [3.079, 6.453, 9.98], [2.744, 3.464, 5.667], [8.448, 7.494, 6.893], [5.882, 9.582, 15.047], [3.329, 3.187, 14.143], [3.612, 7.319, 6.623], [0.284, 2.121, 10.683], [7.721, 10.218, 6.154], [0.664, 5.128, 5.974], [2.115, 6.365, 8.672], [6.062, 6.389, 8.362], [8.529, 2.381, 12.312], [2.249, 4.91, 6.215], [8.604, 1.15, 8.448], [9.87, 1.815, 5.99], [2.66, 3.48, 10.488], [0.024, 8.378, 10.59], [8.65, 6.468, 10.337], [9.361, 3.34, 5.653], [0.924, 1.578, 5.526], [7.606, 2.42, 8.263], [9.434, 7.773, 8.171], [8.337, 8.736, 5.852], [9.823, 7.184, 9.619], [4.711, 6.505, 7.501], [4.669, 2.497, 11.844], [7.852, 10.403, 7.767], [6.827, 1.433, 14.138], [9.651, 4.77, 6.397], [9.295, 4.494, 7.969], [0.662, 6.231, 9.36], [6.132, 10.405, 5.809], [3.072, 6.178, 5.567], [10.523, 4.148, 12.206], [4.128, 8.732, 6.037], [7.008, 7.414, 7.587], [8.808, 6.131, 6.062], [6.715, 4.896, 8.351], [2.352, 7.602, 7.633], [9.446, 7.683, 12.885], [8.712, 0.802, 5.411], [1.382, 6.846, 12.482], [2.51, 1.845, 7.722], [8.772, 0.685, 9.956], [6.221, 9.991, 12.422], [2.733, 0.936, 10.034], [8.079, 2.096, 22.358], [2.544, 7.276, 18.266], [7.867, 0.476, 18.359], [3.826, 3.984, 16.606], [1.116, 7.411, 16.767], [8.049, 3.847, 20.404], [9.482, 5.752, 14.954], [6.745, 4.329, 16.456], [0.395, 9.082, 22.431], [6.638, 5.63, 18.597], [3.929, 7.392, 16.798], [1.137, 10.802, 17.037], [4.204, 5.584, 20.888], [8.083, 9.089, 22.367], [8.046, 10.836, 20.412], [1.461, 5.452, 18.254], [5.324, 3.838, 20.591], [2.834, 2.089, 22.37], [8.052, 7.346, 20.402], [7.054, 6.897, 13.622], [0.079, 7.341, 20.602], [2.694, 3.824, 18.332], [9.423, 3.863, 16.925], [9.202, 5.738, 18.642], [2.835, 9.08, 22.358], [6.793, 7.338, 21.984], [3.76, 2.047, 18.772], [9.459, 5.593, 20.889], [9.186, 2.49, 14.85], [9.037, 10.754, 16.754], [6.788, 3.842, 21.984], [2.8, 7.318, 20.41], [7.755, 7.369, 18.304], [2.727, 10.709, 18.315], [9.459, 9.088, 20.901], [2.794, 0.341, 20.413], [2.795, 3.829, 20.404], [2.833, 5.576, 22.364], [9.46, 2.09, 20.896], [0.392, 2.09, 22.426], [0.39, 5.59, 22.422], [6.791, 0.34, 21.992], [5.154, 8.998, 16.853], [10.209, 9.023, 15.077], [0.072, 3.84, 20.605], [1.544, 10.836, 22.001], [5.644, 9.086, 22.416], [0.073, 0.337, 20.618], [7.807, 3.888, 18.178], [5.316, 5.648, 16.988], [5.638, 5.589, 22.413], [0.802, 0.994, 14.651], [8.08, 5.597, 22.355], [-0.064, 5.706, 16.86], [8.568, 7.456, 14.682], [6.479, 7.282, 16.601], [6.743, 2.085, 18.075], [1.543, 7.332, 21.995], [-0.001, 9.098, 17.216], [4.003, 9.088, 18.747], [4.203, 2.09, 20.894], [9.074, 7.47, 16.773], [5.641, 2.095, 22.417], [9.297, 2.012, 18.703], [9.182, 9.069, 18.802], [4.211, 9.084, 20.891], [-0.257, 1.92, 16.637], [5.318, 0.339, 20.607], [1.38, 2.738, 17.441], [1.543, 3.836, 21.993], [5.325, 7.334, 20.593], [4.001, 5.572, 18.704], [2.564, 0.597, 15.418], [5.958, 8.162, 12.632], [6.68, 9.308, 18.142], [0.354, 5.47, 13.625], [8.339, 4.174, 15.308], [5.497, 5.951, 13.56], [5.701, 7.007, 9.816], [3.081, 6.827, 13.38], [1.488, 9.0, 18.657], [5.008, 2.028, 17.248], [3.946, 10.691, 16.71], [0.817, 9.541, 12.742], [7.407, 0.221, 11.149], [10.264, 10.346, 10.526], [1.536, 4.757, 15.266], [8.125, 6.601, 12.015], [0.768, 2.802, 13.728], [1.218, 5.38, 11.184]]}, "run_times": ["melt and quench of 2 cells with the learned potential PET-MAD, 64 runs (162 atoms): 2,382 to 5,534 s each on 4 vCPUs (AMD EPYC, Intel Xeon).", "r²SCAN relaxation, 125 runs (162 atoms): 84 to 815 s each on 16 vCPUs (AMD EPYC, Intel Xeon).", "HSE06 single point, 4 runs (162 atoms): 413 to 590 s each on 16 vCPUs (AMD EPYC)."]}